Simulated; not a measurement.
{"formula": "La2Si3O9", "space_group": "P6_3/m", "property": "band gap", "method": {"name": "HSE06, without phonons or spin–orbit coupling, but for the values that name the coupling", "program": "dft"}, "notes": ["HSE06's band edges were sought on its k-mesh, at points where the ground state's bands lie at or near their edges, and where its own levels pointed to a narrower gap. So a place that symmetry doesn't fix is usually taken from those bands, and is only rough.", "Coordinates of k are in the reciprocal axes of the conventional cell."], "caution": "The crystal's structure or ground state is in some doubt; see the notes after the results.", "structure": {"cell": {"a": 6.786, "c": 10.162}, "sites": [["La", "4f", "1/3", "2/3", 0.0271], ["Si", "6h", 0.2738, 0.0398, 0.25], ["O", "6h", 0.0337, 0.7938, 0.25], ["O", "12i", 0.0418, 0.6362, 0.6175]], "relaxed_in": "r²SCAN", "starting_structure": "a calculated one from the Materials Project"}, "values": {"band_gap_eV": 6.11, "gap_type": "indirect", "valence_top_at": "K", "conduction_bottom_at": "Γ", "least_direct_gap_eV": 6.31, "least_direct_gap_at": "near k = (0.28, 0.33, 0)", "band_gap_with_spin_orbit_eV": 6.12}, "ground_state": {"method": "r²SCAN", "program": "dft", "energy_above_hull_meV_per_atom": 43, "band_gap_eV": 4.9, "magnetic_order": "none"}, "notes_on_the_results": {"notes": ["The gap with spin–orbit coupling is HSE06's, plus the 0.01 eV that the coupling adds to the gap in r²SCAN on this structure.", "The remaining notes are on the crystal's structure and ground state.", "Learned potentials relaxed some other structures of this formula and put them higher, and DFT didn't calculate them, so one may still be lower."], "on_the_method": {"known_error": "In our tests on 19 crystals other than halides to which it gave over 6 eV, HSE06 missed the measured gap, mostly an edge of absorption, by 0.65 eV on average, and was usually too narrow."}}, "run_times": {"this_property": ["HSE06 single point with band energies (28 atoms, 18 k-points, bands at 1 k-point): 50 s on 16 vCPUs (AMD EPYC).", "r²SCAN+SOC single point with band energies (28 atoms, 48 k-points, with a search for the band edges): 5.3 min on 16 vCPUs (AMD EPYC).", "Together these used 98 vCPU-minutes.", "Of these, the runs added for a study of the band edges with spin–orbit coupling used 85 vCPU-minutes."]}}